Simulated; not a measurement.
{"formula": "KAg2GeF8", "space_group": "P-1", "property": "Bader charges", "method": {"name": "r²SCAN, with Bader's analysis of the density", "program": "our DFT code", "known_error": "In our tests on over 100 crystals, our DFT code's and VASP's mean charges of an element differed by 0.01 e in the median, and by about 0.3 e at most, in perchlorates, where our DFT code's match a calculation with all the electrons."}, "notes": ["Sites are numbered by element in the order of the structure's list, and are given only where an element's atoms differ by 0.05 e or more.", "A Bader charge is not an oxidation state: in a salt it's usually smaller, and in an alloy it also counts how the atoms share the space.", "Our own script averages the atoms' charges, and gives any maximum of the density on a bond between two like atoms of a non-metal or metalloid to those atoms.", "The remaining notes are on the crystal's structure and ground state.", "r²SCAN can choose the wrong magnetic order, or give one to a crystal that really has none."], "caution": "The crystal's structure or ground state is in some doubt; see the notes after the results.", "structure": {"cell": {"a": 4.656, "b": 5.2, "c": 7.311, "alpha": 86.8, "beta": 87.43, "gamma": 96.91}, "sites": [["K", "1a", 0, 0, 0], ["Ag", "2i", 0.4563, 0.497, 0.2451], ["Ge", "1b", 0, 0, 0.5], ["F", "2i", 0.1157, 0.7893, 0.6775], ["F", "2i", 0.1586, 0.8249, 0.3245], ["F", "2i", 0.3314, 0.2284, 0.5054], ["F", "2i", 0.5187, 0.2645, 1.0091]], "relaxed_in": "r²SCAN", "starting_structure": "a calculated one from the Alexandria database"}, "values": {"mean_charges_e": {"K": 0.9, "Ag": 1.05, "Ge": 2.79, "F": -0.72}, "charges_of_unlike_sites_e": {"F1": -0.75, "F2": -0.75, "F3": -0.73, "F4": -0.66}, "mean_basin_volumes_Å3": {"K": 18.6, "Ag": 18.8, "Ge": 5.5, "F": 13.9}}, "ground_state": {"method": "r²SCAN", "program": "our DFT code", "energy_above_hull_meV_per_atom": 65, "magnetic_order": "antiferromagnetic", "kind_of_order_is_decided_in_this_method": false}, "notes_on_the_results": {"notes": ["The remaining notes are on the crystal's structure and ground state.", "The crystal's relaxation moved far from the starting structure.", "The magnetic order is undecided, since the lowest states are too close to rank with confidence.", "The gap depends on the order: in r²SCAN and on the same k-points, another state, with a net moment of 1.0 μB per formula unit, has a gap that is 0.28 eV narrower.", "Where a spin is spread over several atoms, as here, the gap in r²SCAN was typically about half of HSE06's in our tests."]}, "run_times": {"this_property": ["Our DFT code, r²SCAN single point with Bader charges (24 atoms, 120 k-points, spin-polarised): 55 s on 16 vCPUs (Intel Xeon)."]}}